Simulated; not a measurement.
{"formula": "TiS2", "space_group": "P-3m1", "property": "point defect", "of": {"defect": "F on S's site"}, "method": {"name": "r²SCAN+rVV10 supercell at one k-point, searched from several starting structures in PBEsol, corrected for its size, and set against HSE06's band edges", "program": "VASP 6.6.1, with our DFT code for the band edges and the permittivity, and pydefect 0.10.1 for the correction", "known_error": "Twenty donors' levels were 0.15 eV from measured ones on average, but the seven deeper than 0.1 eV were 0.4 off and the worst 1.4; formation energies were 0.5 eV off for Schottky and Frenkel pairs, nearly all in halides, and a like calculation of neutral oxygen vacancies was 0.8 eV off."}, "notes": ["Charges from +1 to −1 were calculated, in a supercell of 54 atoms whose images lie 10.2 Å apart. There, at one mean-value k-point, away from Γ, VASP relaxed seven defect structures with PBEsol, and then, with r²SCAN+rVV10, the best at each charge that the defect held. A relaxation stops, often at its first step in the second functional, once it is predicted to gain under 4 meV more in the first or 8 meV in the second, and that gain is counted. One that runs out of steps may have up to 50 meV left. The size correction (after Kumagai and Oba) uses a static permittivity of 9 to 163 by axis.", "F₂ is taken as no richer than at 1000 K and 1 bar, and all else is at 0 K.", "Only the nearest neighbours are listed, so longer bonds may be left out."], "caution": "Some of these results are doubtful; see the notes after them.", "structure": {"cell": {"a": 3.411, "c": 5.74}, "sites": [["Ti", "1a", 0, 0, 0], ["S", "2d", "1/3", "2/3", 0.2448]], "relaxed_in": "r²SCAN+rVV10", "starting_structure": "a measured one from the Crystallography Open Database"}, "values": {"host_band_gap_eV": 0.62, "stable_charges": [1, 0], "transition_levels": [{"charges": "+1/0", "above_valence_band_eV": 0.62, "below_conduction_band_eV": 0.0, "kind": "shallow donor"}], "formation_energy_with_fermi_level_at_valence_band_top_eV": {"+1": 0.06, "0": 0.68}, "formation_energy_with_fermi_level_in_mid_gap_eV": 0.37, "growth_for_these_energies": {"favours_the_defect": "most", "chemical_potentials_from_elements_at_0_K_eV": {"F": -3.86, "S": -0.72}, "in_equilibrium_with": ["solid Ti₁₃S₂₄ from the Materials Project", "solid TiF₃ from the Materials Project"]}}, "ground_state": {"method": "r²SCAN+rVV10", "program": "our DFT code", "energy_above_hull_meV_per_atom": 0, "magnetic_order": "none"}, "notes_on_the_results": {"notes": ["Aligned by the mean electrostatic potential, HSE06's valence-band top lies 0.19 eV below r²SCAN+rVV10's, and its conduction-band bottom 0.31 eV above r²SCAN+rVV10's, whose gap is 0.12 eV with the supercell's settings. Unless it is said below, a deep level stays put while those edges move, so its depth changes by that edge's shift.", "The level (+1/0) is shallow: no deeper state of its electron was found by a search that began in PBEsol, and a hydrogen-like model with a calculated band mass of 0.6 free-electron masses binds it by under 0.01 eV.", "At a charge of +1, it has 3 Ti at 2.18 to 2.24 Å, where S had 3 Ti at 2.42 Å, and lies 0.6 Å off the site.", "At a charge of −1 the extra electrons spread widely from each of the search's usual starting structures that settled in PBEsol, whose conduction band lies too low. So three distorted starting structures were relaxed again at a k-point where that band lies 0.30 eV higher. None gave a settled structure with those electrons localised in the gap. A DX centre isn't ruled out.", "The remaining notes are on the crystal's structure and ground state.", "In r²SCAN+rVV10, a gap as narrow as this crystal's is often half the real one, or less."]}, "run_times": {"this_property": ["Our DFT code, r²SCAN single point, 2 runs (3 atoms): 4 s (196 k-points) and 5 s (847 k-points) on 4 vCPUs (AMD EPYC).", "Our DFT code, r²SCAN single point with band energies, 4 runs (3 atoms): from 4 s (450 k-points, bands at 6 k-points) to 6 s (450 k-points, bands at 232 k-points) on 4 vCPUs (AMD EPYC), summing to 20 s.", "Our DFT code, HSE06 single point with band energies (3 atoms, 288 k-points, bands at 3 k-points): 19 s on 16 vCPUs (AMD EPYC).", "Our DFT code, HSE06 single point (3 atoms, 288 k-points): 8 s on 16 vCPUs (AMD EPYC).", "Our DFT code, r²SCAN DFPT Γ-point phonons, permittivity and Born charges with their ground state (3 atoms, 847 k-points, 1,372-point k-mesh for the density and further k-points of its own for the field's response): 27 s on 16 vCPUs (AMD EPYC).", "pydefect, finite-size charge corrections, 8 runs: 3 to 4 s each on 4 vCPUs (AMD EPYC), summing to 27 s.", "Its runs, timed or not, include those on the perfect crystal, and any on an element, but not those behind its hull of competing phases."]}}